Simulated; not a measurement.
{"formula": "K2PbP4O12", "space_group": "I-4", "property": "Seebeck coefficient against doping and temperature", "of": {"carriers": "electrons"}, "method": {"name": "Boltzmann equation at a constant relaxation time, on HSE06's bands with spin–orbit coupling, as our own script fitted them to its levels and r²SCAN's", "program": "The DFT code and BoltzTraP2 26.3.1", "known_error": "In our only tests with gaps over 1 eV in r²SCAN, on three oxides and TiCoSb, whose gaps reach 2.2 eV, it fell short of all 14 measured coefficients, typically by a third."}, "notes": ["BoltzTraP2 interpolated the bands from 86 k-points that symmetry leaves distinct, and misses further points near the edges by about 2 meV.", "Each mass is that of one parabolic band with as many electrons and the same conductivity or Seebeck coefficient.", "The values without an axis are for grains of all orientations side by side.", "While one sign of carrier conducts, the coefficient depends on how the relaxation time changes with energy, and not on its length. The second set of values has scattering in proportion to the density of states, which in doped crystals missed measurements by more, nearly always falling short, and sometimes had the wrong sign.", "The highest power factor is sought among the dopings of 10¹⁷ to 10²¹ per cm³ that give the coefficient the carriers' own sign, and leave the Fermi level within 0.5 eV of the gap.", "Doping only moves the Fermi level in the static crystal's bands, which is crude at 10²¹ per cm³. Phonon drag and polarons are left out, and whether the crystal can be so doped or so heated isn't calculated.", "The remaining notes are on the crystal's structure and ground state.", "The gap in r²SCAN is typically 20 to 30% too narrow, by our tests.", "With spin–orbit coupling a gap in r²SCAN is usually too narrow, so it needn't be nearer the real one than the gap without."], "caution": "The crystal's structure or ground state is in some doubt; see the notes after the results.", "structure": {"cell": {"a": 7.423, "c": 10.276}, "sites": [["K", "4e", 0, 0, 0.1729], ["Pb", "2c", 0, 0.5, 0.25], ["P", "8g", 0.1577, 0.2214, 0.5351], ["O", "8g", 0.0557, 0.8019, 0.562], ["O", "8g", 0.1105, 0.6959, 0.0381], ["O", "8g", 0.1919, 0.7578, 0.3348]], "relaxed_in": "r²SCAN", "starting_structure": "a calculated one from the Materials Cloud three-dimensional crystals database, as copied in the data set Massive Atomic Diversity"}, "values": {"net_doping_per_cm3": [1e+18, 1e+19, 1e+20, 1e+21], "seebeck_coefficient_microvolt_per_K": {"300 K": [-602, -404, -212, -58], "600 K": [-682, -484, -287, -103], "900 K": [-719, -521, -323, -127]}, "seebeck_coefficient_with_scattering_by_density_of_states_microvolt_per_K": {"300 K": [-559, -361, -167, -2], "600 K": [-633, -434, -237, -56], "900 K": [-682, -484, -286, -100]}, "seebeck_coefficient_by_axis_microvolt_per_K": {"a": {"300 K": [-610, -412, -219, -63], "600 K": [-688, -490, -293, -108], "900 K": [-724, -526, -328, -131]}, "c": {"300 K": [-596, -398, -205, -53], "600 K": [-676, -478, -281, -98], "900 K": [-715, -516, -319, -124]}}, "conductivity_over_relaxation_time_1e18_per_ohm_m_s": {"300 K": [0.0097, 0.097, 0.94, 6.6], "600 K": [0.0069, 0.069, 0.67, 4.9], "900 K": [0.0049, 0.049, 0.48, 3.8]}, "conductivity_over_relaxation_time_by_axis_1e18_per_ohm_m_s": {"a": {"300 K": [0.0066, 0.065, 0.64, 4.9], "600 K": [0.0049, 0.049, 0.48, 3.7], "900 K": [0.0036, 0.036, 0.35, 2.8]}, "c": {"300 K": [0.016, 0.16, 1.5, 10], "600 K": [0.011, 0.11, 1.0, 7.4], "900 K": [0.0076, 0.075, 0.73, 5.6]}}, "fermi_level_above_the_conduction_band_bottom_eV": {"300 K": [-0.12, -0.06, 0.0, 0.12], "600 K": [-0.31, -0.19, -0.06, 0.09], "900 K": [-0.51, -0.33, -0.15, 0.05]}, "conductivity_mass_in_electron_masses": {"300 K": [2.9, 2.9, 3.0, 4.3], "600 K": [4.1, 4.1, 4.2, 5.7], "900 K": [5.7, 5.7, 5.9, 7.5]}, "seebeck_mass_in_electron_masses": {"300 K": [2.3, 2.3, 2.3, 2.0], "600 K": [2.2, 2.1, 2.1, 1.9], "900 K": [1.9, 1.9, 1.9, 1.6]}, "highest_power_factor_over_relaxation_time_1e10_W_per_m_K2_s": {"300 K": 4.5, "600 K": 7.2, "900 K": 7.4}, "doping_at_that_power_factor_per_cm3": {"300 K": 2e+20, "600 K": 4e+20, "900 K": 5e+20}, "seebeck_coefficient_at_that_power_factor_microvolt_per_K": {"300 K": -158, "600 K": -183, "900 K": -192}, "gap_of_these_bands_eV": 5.64}, "ground_state": {"method": "r²SCAN", "program": "dft", "energy_above_hull_meV_per_atom": 0, "magnetic_order": "none"}, "notes_on_the_results": {"notes": ["The bands are r²SCAN's, corrected by a fit to HSE06's own levels at 35 k-points. Near the edges the fit misses a point that is left out of it by about 1 meV, on average.", "The bands have a gap of 5.64 eV, against a gap of 4.80 eV in r²SCAN with spin–orbit coupling.", "Within 0.3 eV of their bottom, the conduction bands have minima at a point near k = (0.14, 0, 1) (one valley, in one spin–orbit branch). Here k is in the reciprocal axes of the conventional cell. Valleys with a barrier of under 15 meV between them count as one. Where the coupling parts the spins, a valley that is named for a point may lie beside it.", "The remaining notes are on the crystal's structure and ground state.", "Learned potentials relaxed some other structures of this formula and put them higher, and DFT didn't calculate them, so one may still be lower."]}, "run_times": {"this_property": ["r²SCAN+SOC single point with band energies, 4 runs (19 atoms, 3×3×3 k-mesh): from 7 s (bands at 5 k-points) to 39 s (bands at 86 k-points) on 16 vCPUs, summing to 87 s.", "Gaussian-process model of a hybrid's correction to the bands, 3 runs: 2 s each on 4 vCPUs (AMD EPYC), summing to 6 s.", "HSE06+SOC single point with band energies, 2 runs (19 atoms, 16 k-points, light settings): 2.0 min (bands at 12 k-points) and 3.5 min (bands at 18 k-points) on 16 vCPUs (AMD EPYC).", "BoltzTraP2, band interpolation and Boltzmann transport (19 atoms, 4 bands, 86 irreducible k-points): 5 s on 4 vCPUs (AMD EPYC).", "BoltzTraP2, band interpolation and search for valleys (19 atoms, 4 bands, 86 irreducible k-points): 4 s on 4 vCPUs (AMD EPYC).", "Together these used 1.9 vCPU-hours."]}}